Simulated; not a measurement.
{"formula": "YSc3Fe", "space_group": "Pm-3m", "property": "Bader charges", "method": {"name": "r²SCAN, with Bader's analysis of the density", "program": "our DFT code", "known_error": "In our tests on over 100 crystals, our DFT code's and VASP's mean charges of an element differed by 0.01 e in the median, and by about 0.3 e at most, in perchlorates, where our DFT code's match a calculation with all the electrons."}, "notes": ["A Bader charge is not an oxidation state: in a salt it's usually smaller, and in an alloy it also counts how the atoms share the space.", "Our own script averages the atoms' charges, and gives any maximum of the density on a bond between two like atoms of a non-metal or metalloid to those atoms.", "Electrons between the atoms, as in an electride, count as an atom's unless the density has a maximum there.", "The remaining notes are on the crystal's structure and ground state.", "r²SCAN puts the magnetic metals Cr, Fe and Co too low in energy beside many of their compounds, so one that has been made can seem unstable, most of all where that element is among its competing phases.", "r²SCAN can give a metal moments that are too large, or that the real one lacks, and can choose the wrong order."], "structure": {"cell": {"a": 4.942}, "sites": [["Y", "1a", 0, 0, 0], ["Sc", "3c", 0, 0.5, 0.5], ["Fe", "1b", 0.5, 0.5, 0.5]], "relaxed_in": "r²SCAN", "starting_structure": "a calculated one from the Alexandria database"}, "values": {"mean_charges_e": {"Y": 0.76, "Sc": 1.06, "Fe": -3.94}, "mean_basin_volumes_Å3": {"Y": 27.2, "Sc": 16.4, "Fe": 44.3}}, "ground_state": {"method": "r²SCAN", "program": "our DFT code", "energy_above_hull_meV_per_atom": 168, "magnetic_order": "ferrimagnetic"}, "run_times": {"this_property": ["Our DFT code, r²SCAN single point with Bader charges (5 atoms, 1,024 k-points, spin-polarised): 38 s on 4 vCPUs (AMD EPYC)."]}}